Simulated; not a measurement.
{"formula": "Bi2TeS2", "space_group": "R3m", "property": "point defect", "of": {"defect": "N on S's site", "site": ["S", "3a", 0, 0, 0.829]}, "method": {"name": "HSE06 supercell at one k-point, with the atoms held where r²SCAN+rVV10 left them after a search in PBEsol, and corrected for its size", "program": "VASP 6.6.1, with our DFT code for the band gap and the permittivities, and pydefect 0.10.1 for the correction", "known_error": "Only two deep acceptors' levels were checked, which were 0.06 and 0.13 eV deeper than measured."}, "notes": ["Charges from +3 to −1 were calculated, in a supercell of 50 atoms whose images lie 10.9 Å apart. There, at one mean-value k-point, away from Γ, VASP relaxed 19 defect structures with PBEsol, and then, with r²SCAN+rVV10, the best at each charge that the defect held. A relaxation stops, often at its first step in the second functional, once it is predicted to gain under 4 meV more in the first or 8 meV in the second, and that gain is counted. One that runs out of steps may have up to 50 meV left. The size correction (after Kumagai and Oba) uses a static permittivity of 14 to 89 by axis. Of two sites it is on the one that is lowest at a charge of −1, by 0.41 eV in PBEsol. Its other charges were started only there, and on another site its levels may differ.", "The remaining notes are on the crystal's structure and ground state.", "The ground state's two gaps alone don't show whether spin–orbit coupling has inverted the bands.", "Without spin–orbit coupling, the gap in r²SCAN+rVV10 of a compound of Pb, Bi or Po can be far wider than the real one, as it is in PbTe and Bi₂Te₃.", "With spin–orbit coupling a gap in r²SCAN+rVV10 is usually too narrow, unless the bands are inverted, so it needn't be nearer the real one than the gap without."], "caution": "Some of these results are doubtful; see the notes after them.", "values": {"host_band_gap_eV": 1.16, "further_charges_may_be_stable": true}, "structure": {"cell": {"a": 4.135, "c": 29.173}, "sites": [["Bi", "3a", 0, 0, 0], ["Bi", "3a", 0, 0, 0.2097], ["Te", "3a", 0, 0, 0.3957], ["S", "3a", 0, 0, 0.6035], ["S", "3a", 0, 0, 0.829]], "relaxed_in": "r²SCAN+rVV10", "starting_structure": "a calculated one, made by putting other elements into a structure from the Materials Project or the Crystallography Open Database and relaxing it with the learned potential PET-OMat"}, "ground_state": {"method": "r²SCAN+rVV10", "program": "our DFT code", "energy_above_hull_meV_per_atom": 21, "magnetic_order": "none"}, "notes_on_the_results": {"notes": ["VASP then ran HSE06 on four of the defect's structures and on the perfect cell, with the atoms held. Those are the states that were stable in r²SCAN or might become so, and the hybrid hasn't tested any other charge. The valence-band top is the perfect cell's highest level, moved by r²SCAN's step from its k-point to the true top, and the gap of 1.2 eV is HSE06's by our DFT code. These values leave out spin–orbit coupling, which narrows the ground state's gap by 0.73 eV.", "As the Fermi level rises through the gap, the defect's charge goes from +3 to −1. (+3/−1) lies 0.40 eV above the valence-band top and 0.76 eV below the conduction-band bottom. It takes more than one electron at once (negative U), and there the charge +2 lies 0.09 eV higher, +1 lies 0.28 eV higher and 0 lies 0.39 eV higher by a hydrogen-like estimate.", "Counting from the valence-band top, the study from r²SCAN+rVV10's energies, in the same gap, has (+3/−1) at 0.28 eV.", "At a charge of −1, it has 3 Bi at 2.24 Å, where S had 3 Bi at 2.76 Å, and lies 0.6 Å off the site. At a charge of +3, with two unpaired electrons and 61% of the atoms' spin on one N and one S, it has 1 S at 1.61 Å and 2 Bi at 2.60 to 2.69 Å, where S had 3 Bi at 2.76 Å (of which 1 Bi is now 4.29 Å away), and lies 3.1 Å off the site.", "At a charge of +3, HSE06 leaves a force of 1.2 eV/Å, net of any in the perfect cell, on an atom, so that state might gain up to some tenths of an eV by relaxing.", "Each charge's spin was chosen at a k-point that splits degenerate levels, and in PBEsol unless another came close there, so a higher one may be the true one. At a charge of +3 it has moved so far that it is really an interstitial beside a vacancy. Only the nearest neighbours are listed, so longer bonds may be left out.", "In r²SCAN another spin lay about as low at a charge of +3. The hybrid wasn't run with that spin, so such a charge may be more stable than it seems here."]}, "run_times": {"this_property": ["Our DFT code, r²SCAN single point, 2 runs (5 atoms): 4 s (100 k-points) and 9 s (338 k-points) on 4 vCPUs.", "Our DFT code, r²SCAN single point with band energies, 3 runs (5 atoms): from 5 s (200 k-points, bands at 7 k-points) to 20 s (200 k-points, bands at 104 k-points) on 4 vCPUs (Intel Xeon), summing to 31 s.", "Our DFT code, HSE06 single point with band energies (5 atoms, 121 k-points, bands at 4 k-points): 70 s on 16 vCPUs (Intel Xeon).", "Our DFT code, r²SCAN DFPT Γ-point phonons, permittivity and Born charges with their ground state (5 atoms, 200 k-points, 675-point k-mesh for the density and further k-points of its own for the field's response): 1.7 min on 4 vCPUs (AMD EPYC).", "pydefect, finite-size charge corrections, 27 runs: 1 to 4 s each on 4 vCPUs (AMD EPYC), summing to 67 s.", "Its runs, timed or not, include those on the perfect crystal, and the semilocal search for the defect's structures."]}}